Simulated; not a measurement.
{"formula": "Ti5Ga2Sn2", "space_group": "P2_1/c", "property": "relaxed structure and formation energy", "method": {"name": "r²SCAN", "program": "dft", "known_error": "On alloys and other crystals with few anions or none in our tests, it missed measured formation enthalpies by 0.05 eV per atom and volumes by 1.5% on average. Its competing phases and elements may have used any of our builds. Put on one zero, their energies agreed within 0.13 meV per atom in nine of ten, but about one magnetic run in fifty ended in another state."}, "notes": ["A learned potential took the relaxation's first steps, and DFT finished it. No distortion of lower symmetry was looked for, except any that an order of spins or orbitals brings, so the crystal may be unstable against one.", "The values with spin–orbit coupling rest on a further run, with no atom moved and the spins started along c. All the others leave it out.", "The hull is built from a list of measured and predicted phases of these elements, in the same method. Most of those were relaxed by a learned potential and then loosely by DFT, which in a few left the potential's cell as it was.", "In our tests the cohesive energies of 22 transition metals missed by 0.4 eV per atom on average, and a compound carries its elements' errors in proportion.", "The states at the Fermi level are averaged over about 0.1 eV.", "A label such as Ti1 counts that element's sites, in the structure's order.", "The formation energy is relative to ω-Ti (lower in r²SCAN than its usual form), α-Ga and grey Sn.", "Our list of phases has no other structure of this formula, so none was compared.", "r²SCAN puts grey tin, the reference for Sn, about 0.1 eV per atom too far below white tin, the metal (against the real difference in Mehl et al., arXiv:2010.07168). So a metal's formation energy can be about 0.1 eV too high for each Sn atom, as our fit to measured intermetallics also finds, with a wide scatter. That changes its energy above the hull only where elemental Sn is a competing phase.", "r²SCAN can give a metal moments that are too large, or that the real one lacks, and can choose the wrong order."], "structure": {"cell": {"a": 7.273, "b": 7.01, "c": 6.907, "beta": 112.35}, "sites": [["Ti", "2a", 0, 0, 0], ["Ti", "4e", 0.2321, 0.1746, 0.7646], ["Ti", "4e", 0.2754, 0.6782, 0.9387], ["Ga", "4e", 0.0106, 0.6294, 0.1324], ["Sn", "4e", 0.4299, 0.0307, 0.1808]], "relaxed_in": "r²SCAN", "before_relaxation": {"source": "a calculated one from the Alexandria database", "space_group": "Cmce", "cell": {"a": 13.53, "b": 7.055, "c": 6.965}, "sites": [["Ti", "4a", 0, 0, 0], ["Ti", "16g", 0.1233, 0.1712, 0.3256], ["Ga", "8f", 0, 0.1302, 0.6288], ["Sn", "8d", 0.2136, 0, 0]]}}, "values": {"formation_energy_eV_per_atom": -0.419, "energy_above_hull_meV_per_atom": 82, "cohesive_energy_eV_per_atom": 4.38, "band_gap_eV": 0.0, "states_at_fermi_level_per_eV_per_atom": 0.65, "unenhanced_sommerfeld_coefficient_mJ_per_K2_per_mol_of_atoms": 1.53, "density_g_per_cm3": 6.28, "volume_Å3_per_atom": 18.09, "magnetic_order": "ferromagnetic", "kind_of_order_is_decided_in_this_method": true, "net_moment_μB_per_formula_unit": 1.83, "formation_energy_with_spin_orbit_eV_per_atom": -0.42, "band_gap_with_spin_orbit_eV": 0.0, "states_at_fermi_level_with_spin_orbit_per_eV_per_atom": 0.65, "dimensions_of_bonding": 3, "is_polar": false, "nearest_neighbours_Å": {"Ga–Ga": 2.54, "Ti–Ga": 2.54, "Ti–Sn": 2.7}, "neighbours": {"Ti1": "4 Ga (2 at 2.72 and 2 at 2.75 Å), 2 Sn at 2.90 Å and 8 Ti (4 at 3.01, 2 at 3.15 and 2 at 3.18 Å)", "Ti2": "3 Ga (1 at 2.54, 1 at 2.62 and 1 at 2.66 Å), 3 Sn (1 at 2.70, 1 at 2.75 and 1 at 2.86 Å) and 8 Ti (2 at 3.01 and 6 at 3.41 to 3.66 Å)", "Ti3": "3 Ga (1 at 2.63, 1 at 2.75 and 1 at 2.90 Å), 4 Sn at 2.85 to 3.28 Å and 8 Ti at 3.15 to 3.66 Å", "Ga": "1 Ga at 2.54 Å and 8 Ti at 2.54 to 2.90 Å", "Sn": "8 Ti at 2.70 to 3.28 Å and 1 Sn at 3.07 Å"}, "shortest_distances_of_other_pairs_Å": {"Ga–Sn": 3.83}, "lowest_mixture_of_other_formulas": [{"formula": "Ti5GaSn3", "space_group": "P6_3/mcm", "share_of_atoms": 0.667, "formation_energy_eV_per_atom": -0.492, "structure_is_by_analogy": true}, {"formula": "TiGa", "space_group": "P4/mmm", "share_of_atoms": 0.185, "formation_energy_eV_per_atom": -0.527, "structure_is_from": "the Materials Project"}, {"formula": "Ti5Ga3", "space_group": "I4/mcm", "share_of_atoms": 0.148, "formation_energy_eV_per_atom": -0.507, "structure_is_from": "the Materials Project"}], "energy_above_that_mixture_meV_per_atom": 82}, "notes_on_the_results": {"notes": ["The crystal's relaxation began in space group Cmce with 18 atoms in the primitive cell, and didn't keep that symmetry."]}, "run_times": {"relaxation_and_ground_state": ["The learned potential PET-MAD, first guess at the structure, which DFT may not use (18 atoms): 11 s on 4 vCPUs (AMD EPYC).", "r²SCAN single point, 2 runs (18 atoms): 25 s (128 k-points, light settings) and 43 s (36 k-points, spin-polarised) on 4 vCPUs (Intel Xeon).", "r²SCAN single point, 20 runs: from 22 s (18 atoms, 192 k-points, spin-polarised, light settings) to 3.4 min (36 atoms, 144 k-points, spin-polarised) on 16 vCPUs (Intel Xeon), summing to 27 min.", "r²SCAN relaxation, 9 runs: from 29 s (18 atoms, 128 k-points, 5 steps) to 19 min (36 atoms, 144 k-points, spin-polarised, 4 steps) on 16 vCPUs, summing to 44 min.", "r²SCAN single point with band energies (18 atoms, 280 k-points, bands at 228 k-points, spin-polarised): 2.0 min on 16 vCPUs (Intel Xeon).", "r²SCAN single point with density of states (18 atoms, 72 k-points, 576-point k-mesh for the density of states, spin-polarised): 33 s on 16 vCPUs (Intel Xeon).", "r²SCAN+SOC single point with density of states (18 atoms, 72 k-points, 576-point k-mesh for the density of states): 4.1 min on 16 vCPUs (Intel Xeon).", "Together these used 21 vCPU-hours."]}}